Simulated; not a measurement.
{"formula": "TiV2C2", "space_group": "R-3m", "property": "relaxed structure and formation energy", "method": {"name": "r²SCAN", "program": "dft", "known_error": "On alloys and other crystals with few anions or none in our tests, it missed measured formation enthalpies by 0.05 eV per atom and volumes by 1.5% on average. Its competing phases and elements may have used one too. Put on one zero, their energies agreed within 0.13 meV per atom in nine of ten, but about one magnetic run in fifty ended in another state."}, "notes": ["A learned potential took the relaxation's first steps, and DFT finished it. No distortion of lower symmetry was looked for, except any that an order of spins or orbitals brings, so the crystal may be unstable against one.", "The hull is built from a list of measured and predicted phases of these elements, in the same method. Most of those were relaxed by a learned potential and then loosely by DFT, which in a few left the potential's cell as it was.", "In our tests the cohesive energies of 22 transition metals missed by 0.4 eV per atom on average, and a compound carries its elements' errors in proportion.", "The states at the Fermi level are averaged over about 0.1 eV.", "The formation energy is relative to ω-Ti (lower in r²SCAN than its usual form), bcc V and graphite."], "structure": {"cell": {"a": 2.957, "c": 20.929}, "sites": [["Ti", "3a", 0, 0, 0], ["V", "6c", 0, 0, 0.2199], ["C", "6c", 0, 0, 0.3965]], "relaxed_in": "r²SCAN", "before_relaxation": {"source": "a calculated one from the Alexandria database", "space_group": "R-3m", "cell": {"a": 2.969, "c": 21.015}, "sites": [["Ti", "3a", 0, 0, 0], ["V", "6c", 0, 0, 0.2197], ["C", "6c", 0, 0, 0.3963]]}}, "values": {"formation_energy_eV_per_atom": -0.736, "energy_above_hull_meV_per_atom": 8, "cohesive_energy_eV_per_atom": 6.59, "band_gap_eV": 0.0, "states_at_fermi_level_per_eV_per_atom": 0.29, "unenhanced_sommerfeld_coefficient_mJ_per_K2_per_mol_of_atoms": 0.69, "density_g_per_cm3": 5.46, "volume_Å3_per_atom": 10.57, "magnetic_order": "none", "dimensions_of_bonding": 3, "is_polar": false, "nearest_neighbours_Å": {"V–C": 2.01, "Ti–C": 2.16}, "neighbours": {"Ti": "6 C at 2.16 Å, 6 V at 2.92 Å and 6 Ti at 2.96 Å [TiC₆ octahedron, angles 86 to 94°]", "V": "3 C at 2.01 Å, 9 V (3 at 2.81 and 6 at 2.96 Å) and 3 Ti at 2.92 Å", "C": "3 V at 2.01 Å and 3 Ti at 2.16 Å"}, "lowest_mixture_of_other_formulas": [{"formula": "Ti2V2C3", "space_group": "C2/m", "share_of_atoms": 0.7, "formation_energy_eV_per_atom": -0.817, "structure_is_from": "Alexandria"}, {"formula": "V2C", "space_group": "Pnma", "share_of_atoms": 0.3, "formation_energy_eV_per_atom": -0.572, "structure_is_by_analogy": true}], "energy_above_that_mixture_meV_per_atom": 8}, "notes_on_the_results": {"notes": ["The V₂C in the mixture lies 9 meV per atom below a measured form, which is in space group Pbcn (COD 1533881).", "Another structure of this formula, one from Alexandria in space group Immm, lies 5 meV per atom above the crystal, which counts as a tie, and its volume is about 5% larger.", "No lower state came from starting with parallel spins.", "It has no gap, as the valence and conduction bands overlap, by at least 0.65 eV."]}, "run_times": {"relaxation_and_ground_state": ["The learned potential PET-OMat, first guess at the structure, which DFT may not use (5 atoms): 7 s on 4 vCPUs (Intel Xeon).", "r²SCAN single point, 5 runs (5 atoms): from 5 s (200 k-points, spin-polarised) to 8 s (722 k-points, spin-polarised, light settings) on 4 vCPUs (AMD EPYC), summing to 31 s.", "r²SCAN relaxation (5 atoms, 784 k-points, 4 steps): 7 s on 4 vCPUs (AMD EPYC).", "r²SCAN single point with band energies, 3 runs (5 atoms, 1,024 k-points): from 8 s (bands at 78 k-points) to 9 s (bands at 57 k-points) on 4 vCPUs (AMD EPYC), summing to 26 s.", "r²SCAN single point with band energies (5 atoms, 1,024 k-points, bands at 1,363 k-points): 9 s on 16 vCPUs (AMD EPYC).", "Together these used 7.1 vCPU-minutes."]}}